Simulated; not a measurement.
{"formula": "LaNi2Si", "space_group": "R-3m", "property": "orbital make-up of the electronic states", "method": {"name": "r²SCAN, with Löwdin's projections of the states", "program": "our DFT code", "known_error": "In our tests on 61 crystals, our DFT code and VASP agreed within 0.05 eV on a centre and 1 point on a share nine times in ten, but another choice of orbitals often changes a share by 10 to 60% of itself, and typically moves a centre by 0.1 eV, or by 0.3 for an early metal's d and 0.7 for a metal's p."}, "notes": ["Our DFT code projects the states on free atoms' orbitals, made orthogonal by Löwdin's method, and our own script averages over energy, so counts and shares are approximate.", "A shell's centre is the mean energy of the middle 80% of its filled states, over all its element's atoms, and its marks are the means around their 10% and 90% points. Its count includes its share of the bonds, so a formally empty shell has one too.", "Energies are from the Fermi level, and states are counted down to −12 eV, or −17 for La 5d and Si 3p. A shell may have gaps between its marks, so its centre is a mean and needn't be a level. Weight in a distant band can pull a mark far out, and the centre too.", "Densities of states are of both spins, and are converged to about 5%, except beside narrow peaks and in dips. Those at the Fermi level are averaged over about 0.1 eV, so beside a steep edge they take in its tail.", "The rest of the states lies in shells that aren't named, such as most elements' outer s, or in no orbital, as between the atoms. Most metals' empty p shells aren't projected on, so their neighbours' counts and shares take in part of that weight.", "The d shell of La is wide enough to take in part of the neighbours' states, so its weight in the filled states and at the Fermi level can be too high.", "The f shell of La is empty in the free atom, so its count is mixed in from other states, and its weight in the filled states and at the Fermi level depends much on the projection."], "structure": {"cell": {"a": 3.985, "c": 15.147}, "sites": [["La", "3a", 0, 0, 0], ["Ni", "6c", 0, 0, 0.1977], ["Si", "3b", 0, 0, 0.5]], "relaxed_in": "r²SCAN", "starting_structure": "a measured one from the Crystallography Open Database"}, "values": {"filled_shells": {"La 5d": {"electrons_per_atom": 2.2, "centre_eV": -2.43, "lower_mark_eV": -6.6, "upper_mark_eV": -0.4}, "La 4f": {"electrons_per_atom": 0.2, "centre_eV": -1.75, "lower_mark_eV": -4.2, "upper_mark_eV": -0.3}, "Ni 3d": {"electrons_per_atom": 8.9, "centre_eV": -2.16, "lower_mark_eV": -3.7, "upper_mark_eV": -1.1}, "Si 3p": {"electrons_per_atom": 3.2, "centre_eV": -3.51, "lower_mark_eV": -5.6, "upper_mark_eV": -0.7}}, "states_at_the_fermi_level_per_eV_per_atom": 0.57, "mean_states_per_eV_per_atom_in_ranges_from_the_fermi_level": {"−1.5 to 0 eV": 1.1, "−0.3 to 0 eV": 0.61, "0 to 0.3 eV": 0.67, "0 to 1.5 eV": 0.71}, "shares_at_the_fermi_level_percent": {"Ni 3d": 38, "La 5d": 30, "Si 3p": 16, "La 4f": 3, "the rest": 13}, "states_at_the_fermi_level_per_eV_per_atom_of_its_element": {"La 5d": 0.68, "La 4f": 0.065, "Ni 3d": 0.44, "Si 3p": 0.36}}, "ground_state": {"method": "r²SCAN", "program": "our DFT code", "energy_above_hull_meV_per_atom": 0, "magnetic_order": "none"}, "notes_on_the_results": {"notes": ["Within 1.5 eV of the Fermi level the density of states, per eV and atom and averaged over about 0.1 eV, is highest (3.34) at −1.40 eV. It stays above half of that from −1.93 to −1.23 eV. Within 1.5 eV of the Fermi level it is lowest (0.43) at +0.80 eV."]}, "run_times": {"this_property": ["Our DFT code, r²SCAN single point with density of states (4 atoms, 11×11×11 k-mesh, 20×20×20 k-mesh for the density of states): 14 s on 16 vCPUs (AMD EPYC)."]}}